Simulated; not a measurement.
{"formula": "EuMg2Sb2", "space_group": "P-3m1", "property": "the gap and the moments in a hybrid functional", "method": {"name": "a hybrid functional, starting from the crystal as relaxed in r²SCAN+rVV10", "program": "our DFT code", "settings": {"hybrid": "B3LYP"}, "run_in": "B3LYP", "as_run": ["Our DFT code calculated the crystal as relaxed in r²SCAN+rVV10, with no atom moved and in its magnetic order, in B3LYP, which has 20% exact exchange at every range, with parameters fitted to molecules."], "in_general": "Bands and any moments are made self-consistent in the hybrid from the ground state's magnetic order, with atoms held and without spin–orbit coupling. The less a crystal screens, the more exact exchange it needs. In our tests against 125 nonmagnetic solids' measured gaps, HSE06 was mostly nearer where PBE0 gave under 5 eV, which averaged 0.5 too wide. PBE0 was nearer above. Beyond 6.5 eV both fell short. Our DFT code gives the levels and the moments, and our own scripts find the band edges among them.", "caveats": ["With divalent europium a hybrid's gap can depend on the code. In HSE06, on the same structures of 18 such crystals, VASP's gap was 6 to about 75% narrower than that of our DFT code, with a median of 13%. The difference was mostly about 0.2 eV, so it matters most in narrow gaps. Our DFT code is probably nearer to HSE06's own result, since its all-electron and PAW gaps agreed within 3% in three such crystals, though no independent code has confirmed that."]}, "notes": ["Our DFT code calculated the crystal as relaxed in r²SCAN+rVV10, with no atom moved and in its magnetic order, in B3LYP, which has 20% exact exchange at every range, with parameters fitted to molecules."], "values": {"band_gap_by_B3LYP_in_eV": 1.57}, "structure": {"cell": {"a": 4.684, "c": 7.655}, "sites": [["Eu", "1a", 0, 0, 0], ["Mg", "2d", "1/3", "2/3", 0.3695], ["Sb", "2d", "1/3", "2/3", 0.7487]], "relaxed_in": "r²SCAN+rVV10", "starting_structure": "a measured one from the Crystallography Open Database"}, "notes_on_the_results": {"notes": ["Band gap (B3LYP): 1.57 eV, indirect. The least direct gap is 2.15 eV. That is in the zone of the magnetic cell, which is twice as large as the crystal's primitive cell and folds its bands. r²SCAN+rVV10's own gap is 0.12 eV, and its least direct gap is 0.25 eV. With divalent europium this gap depends on the code: VASP's is usually narrower than our DFT code's.", "Moments in B3LYP: Eu 6.95 (6.92 before) μB, with a net moment of 0.00 μB per formula unit."]}, "run_times": {"this_calculation": ["Our DFT code, B3LYP single point (10 atoms, 36 k-points, spin-polarised): 13 s on 16 vCPUs (AMD EPYC).", "Our DFT code, B3LYP single point with band energies, 2 runs (10 atoms, 36 k-points, spin-polarised): 46 s (bands at 3 k-points) and 57 s (bands at 5 k-points) on 16 vCPUs (Intel Xeon).", "Together these used 31 vCPU-minutes."]}}